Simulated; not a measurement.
{"formula": "Rb4NaPu3O8", "space_group": "R-3m", "property": "band gap", "method": {"name": "HSE06, without phonons or spin–orbit coupling", "program": "dft", "known_error": "We have no test on such magnets, and in our tests on four magnetic dioxides of actinides HSE06 missed the measured gap by 0.3 eV on average."}, "notes": ["Whether the gap is direct is left open, since the calculated cell is nearly 4 copies of a smaller one, whose bands it folds together.", "HSE06 with spin–orbit coupling isn't set up here for magnets.", "Spin–orbit coupling, which is left out, splits a partly filled f shell, and may change this gap markedly.", "The remaining notes are on the crystal's structure and ground state.", "A partly filled 5f shell has several states in r²SCAN, and a calculation can end in one that is up to 0.1 eV per atom above the lowest, with another gap and another ranking of the magnetic orders.", "r²SCAN can give a metal moments that are too large, or that the real one lacks, and can choose the wrong order."], "caution": "Some of these results are doubtful; see the notes after them.", "structure": {"cell": {"a": 7.13, "c": 19.399}, "sites": [["Rb", "3a", 0, 0, 0], ["Rb", "9e", 0.5, 0, 0], ["Na", "3b", 0, 0, 0.5], ["Pu", "9d", 0.5, 0, 0.5], ["O", "6c", 0, 0, 0.2274], ["O", "18h", 0.1512, 0.8488, 0.1079]], "relaxed_in": "r²SCAN", "starting_structure": "a calculated one from the Alexandria database"}, "values": {"band_gap_eV": 0.57, "gap_type": null, "least_direct_gap_eV": null, "band_gap_with_spin_orbit_eV": null}, "ground_state": {"method": "r²SCAN", "program": "dft", "energy_above_hull_meV_per_atom": 0, "band_gap_eV": 0.0, "band_gap_with_spin_orbit_eV": 0.0, "magnetic_order": "ferromagnetic", "kind_of_order_is_decided_in_this_method": false}, "notes_on_the_results": {"notes": ["HSE06's state is the lower of two that were found with the d or f orbitals filled differently, by 6 meV per atom.", "The structure was relaxed as a metal's, since r²SCAN leaves it no gap.", "The remaining notes are on the crystal's structure and ground state.", "The ground state's moments on plutonium are the spins alone, without the orbital moments that spin–orbit coupling brings. The real moments on plutonium, and their order, may be quite different, or they may vanish.", "The magnetic order is undecided, since the lowest states are too close to rank with confidence.", "The ground state's Fermi level lies less than 0.1 eV above a gap of about 0.6 eV, with 1 electron between them for every 16 atoms. r²SCAN puts the filled 5f levels of plutonium too high and the empty ones too low, which can close a gap, and then makes its magnetic order unreliable. Such salts are usually insulators, so the real crystal may well have a gap."]}, "run_times": {"this_property": ["HSE06 single point with band energies (16 atoms, 4×4×4 k-mesh, bands at 3 k-points, spin-polarised): 6.4 min on 16 vCPUs (Intel Xeon).", "HSE06 single point with band energies, 2 runs (16 atoms, 4×4×4 k-mesh, spin-polarised): 6.8 min (bands at 3 k-points) and 9.8 min (bands at 7 k-points) on 32 vCPUs (Intel Xeon).", "PBEsol+U single point, 2 runs (16 atoms, 2×2×2 k-mesh, spin-polarised): 10 to 13 s each on 4 vCPUs (Intel Xeon).", "PBEsol+U search for the lowest filling of the orbitals (16 atoms, 2×2×2 k-mesh, spin-polarised, light settings): 2.4 min on 4 vCPUs (Intel Xeon).", "Together these used 11 vCPU-hours."]}}